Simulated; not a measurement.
{"series": "Permittivity and gap: anatase TiO₂ with n times 1 Sr for Ti and 1 O vacancy, in the lowest arrangement found, stress-free", "what_changes": "the share", "about": "These values are gathered from the members' own records, and the series may have further members that aren't given here. A pair of members is compared in the methods that have both. The methods disagree on it if two put it in opposite orders, each by more than any stated margin, and it's otherwise too close to tell if one is within that margin. Signs are counted likewise. A percentage is null where the mean size is within the margin. Agreement between methods doesn't show that they're right.", "quantities": [{"quantity": "1000 over the mean static permittivity", "methods_and_checks": [{"for": ["n = 0"], "about": "DFT in VASP at 0 K, in small ordered cells, from structures that the learned potential PET-MAD proposed. Each functional has its own relaxations. A ferroelectric cell's permittivity is that of one frozen domain. So a dopant or strain that makes it more polar can lower it here, and yet raise it at room temperature, by bringing the Curie point nearer. No such permittivity has a check against measurements. Of the checks against measurements that bear on such cells, r²SCAN+rVV10 passed 1 and missed 2, as the members' records say."}, {"for": ["n = 1 in 16 formula units, Ti₁₅SrO₃₁", "n = 1 in 12 formula units, Ti₁₁SrO₂₃", "n = 1 in 8 formula units, Ti₇SrO₁₅", "n = 2 in 8 formula units, Ti₆Sr₂O₁₄"], "about": "DFT in VASP at 0 K, in small ordered cells, from structures that the learned potential PET-MAD proposed. Each functional has its own relaxations. A ferroelectric cell's permittivity is that of one frozen domain. So a dopant or strain that makes it more polar can lower it here, and yet raise it at room temperature, by bringing the Curie point nearer. No such permittivity has a check against measurements. Of the checks against measurements that bear on such cells, r²SCAN+rVV10 passed 1 and missed 3, as the members' records say. It missed the check of changes with doping and alloying. A doped cell is one arrangement in one shape of cell, either of which can decide the sign of a change."}], "members": [{"member": "n = 0", "r²SCAN+rVV10": 21.0, "PBEsol": 19.3, "LDA": 22.4}, {"member": "n = 1 in 16 formula units, Ti₁₅SrO₃₁", "note": "By formal charges, its ions' shifts give a polarisation in µC/cm² of 6.8 in r²SCAN+rVV10, 6.7 in PBEsol and 6.7 in the LDA. Its own record lists a doubt.", "r²SCAN+rVV10": 24.2, "PBEsol": 21.5, "LDA": 27.9}, {"member": "n = 1 in 12 formula units, Ti₁₁SrO₂₃", "note": "By formal charges, its ions' shifts give a polarisation in µC/cm² of 12.7 in r²SCAN+rVV10, 12.1 in PBEsol and 13.6 in the LDA. Its own record lists a doubt.", "r²SCAN+rVV10": 28.3, "PBEsol": 26.9, "LDA": 30.2}, {"member": "n = 1 in 8 formula units, Ti₇SrO₁₅", "note": "By formal charges, its ions' shifts give a polarisation in µC/cm² of 30.8 in r²SCAN+rVV10, 31.7 in PBEsol and 33.2 in the LDA. Its own record lists a doubt.", "r²SCAN+rVV10": 43.7, "PBEsol": 42.8, "LDA": 43.6}, {"member": "n = 2 in 8 formula units, Ti₆Sr₂O₁₄", "note": "Its own record lists a doubt.", "r²SCAN+rVV10": 67.7, "PBEsol": 68.5, "LDA": 72.5}], "agreement": {"margin": 0.6, "all methods": {"on_each_member's_sign": {"agree": 5, "disagree": 0}, "on_each_pair's_order": {"agree": 10, "disagree": 0}}, "PBEsol against r²SCAN+rVV10": {"on_each_member's_sign": {"agree": 5, "disagree": 0}, "on_each_pair's_order": {"agree": 10, "disagree": 0}, "mean_difference": -1.18, "mean_absolute_difference_as_percent_of_the_mean_size": 4.1, "mean_absolute_difference_in_changes_between_members_as_percent_of_their_mean_size": 6.9}, "LDA against r²SCAN+rVV10": {"on_each_member's_sign": {"agree": 5, "disagree": 0}, "on_each_pair's_order": {"agree": 10, "disagree": 0}, "mean_difference": 2.34, "mean_absolute_difference_as_percent_of_the_mean_size": 6.4, "mean_absolute_difference_in_changes_between_members_as_percent_of_their_mean_size": 10.7}}}, {"quantity": "the permittivity between fields of ±1 MV/cm along the most polarisable axis", "methods_and_checks": [{"for": ["n = 0"], "about": "DFT in VASP at 0 K, in small ordered cells, from structures that the learned potential PET-MAD proposed. Each functional has its own relaxations. Of the checks against measurements that bear on such cells, r²SCAN+rVV10 passed none and missed 1, as the members' records say."}, {"for": ["n = 1 in 16 formula units, Ti₁₅SrO₃₁", "n = 1 in 12 formula units, Ti₁₁SrO₂₃", "n = 1 in 8 formula units, Ti₇SrO₁₅", "n = 2 in 8 formula units, Ti₆Sr₂O₁₄"], "about": "DFT in VASP at 0 K, in small ordered cells, from structures that the learned potential PET-MAD proposed. Each functional has its own relaxations. Of the checks against measurements that bear on such cells, r²SCAN+rVV10 passed none and missed 1, as the members' records say. A doped cell is one arrangement in one shape of cell, either of which can decide the sign of a change."}], "members": [{"member": "n = 0", "r²SCAN+rVV10": 57.3, "PBEsol": 62.6, "LDA": 53.1}, {"member": "n = 1 in 16 formula units, Ti₁₅SrO₃₁", "note": "Its own record lists a doubt.", "r²SCAN+rVV10": 58.2, "PBEsol": 65.3, "LDA": 48.3}, {"member": "n = 1 in 12 formula units, Ti₁₁SrO₂₃", "note": "Its own record lists a doubt.", "r²SCAN+rVV10": 42.4, "PBEsol": 44.4, "LDA": 38.0}, {"member": "n = 1 in 8 formula units, Ti₇SrO₁₅", "note": "Its own record lists a doubt.", "r²SCAN+rVV10": 29.5, "PBEsol": 30.0, "LDA": 29.8}, {"member": "n = 2 in 8 formula units, Ti₆Sr₂O₁₄", "note": "Its own record lists a doubt.", "r²SCAN+rVV10": 16.7, "PBEsol": 16.8, "LDA": 15.6}], "agreement": {"margin": 1.6, "all methods": {"on_each_member's_sign": {"agree": 5, "disagree": 0}, "on_each_pair's_order": {"agree": 9, "disagree": 1}}, "PBEsol against r²SCAN+rVV10": {"on_each_member's_sign": {"agree": 5, "disagree": 0}, "on_each_pair's_order": {"agree": 9, "disagree": 0, "too_close_to_tell": 1}, "mean_difference": 3.0, "mean_absolute_difference_as_percent_of_the_mean_size": 7.3, "mean_absolute_difference_in_changes_between_members_as_percent_of_their_mean_size": 17.0}, "LDA against r²SCAN+rVV10": {"on_each_member's_sign": {"agree": 5, "disagree": 0}, "on_each_pair's_order": {"agree": 9, "disagree": 0, "too_close_to_tell": 1}, "mean_difference": -3.86, "mean_absolute_difference_as_percent_of_the_mean_size": 9.8, "mean_absolute_difference_in_changes_between_members_as_percent_of_their_mean_size": 21.4}}}, {"quantity": "the gap, in eV", "methods_and_checks": [{"for": ["n = 0"], "about": "DFT in VASP at 0 K, in small ordered cells, from structures that the learned potential PET-MAD proposed. Each functional has its own relaxations, but for the hybrids and any G₀W₀, which are on the r²SCAN+rVV10 structures. Of the checks against measurements that bear on such cells, HSE06 passed 1 and missed none, as the members' records say."}, {"for": ["n = 1 in 16 formula units, Ti₁₅SrO₃₁", "n = 1 in 12 formula units, Ti₁₁SrO₂₃", "n = 1 in 8 formula units, Ti₇SrO₁₅", "n = 2 in 8 formula units, Ti₆Sr₂O₁₄"], "about": "DFT in VASP at 0 K, in small ordered cells, from structures that the learned potential PET-MAD proposed. Each functional has its own relaxations, but for the hybrids and any G₀W₀, which are on the r²SCAN+rVV10 structures. Of the checks against measurements that bear on such cells, HSE06 passed 1 and missed none, as the members' records say. A doped cell is one arrangement in one shape of cell, either of which can decide the sign of a change."}], "members": [{"member": "n = 0", "r²SCAN+rVV10": 2.55, "PBEsol": 2.14, "LDA": 2.11, "HSE06": 3.69, "dielectric-dependent hybrid": 3.5, "G₀W₀": 3.91}, {"member": "n = 1 in 16 formula units, Ti₁₅SrO₃₁", "note": "Its own record lists a doubt.", "r²SCAN+rVV10": 2.39, "PBEsol": 2.0, "LDA": 1.95, "HSE06": 3.52, "dielectric-dependent hybrid": 3.5}, {"member": "n = 1 in 12 formula units, Ti₁₁SrO₂₃", "note": "Its own record lists a doubt.", "r²SCAN+rVV10": 3.05, "PBEsol": 2.67, "LDA": 2.66, "HSE06": 4.26, "dielectric-dependent hybrid": 4.23}, {"member": "n = 1 in 8 formula units, Ti₇SrO₁₅", "note": "Its own record lists a doubt.", "r²SCAN+rVV10": 2.94, "PBEsol": 2.59, "LDA": 2.55, "HSE06": 4.14, "dielectric-dependent hybrid": 4.25}, {"member": "n = 2 in 8 formula units, Ti₆Sr₂O₁₄", "note": "Its own record lists a doubt.", "r²SCAN+rVV10": 3.01, "PBEsol": 2.75, "LDA": 2.64, "HSE06": 4.22, "dielectric-dependent hybrid": 4.73}], "agreement": {"margin": 0.02, "all methods": {"on_each_member's_sign": {"agree": 5, "disagree": 0}, "on_each_pair's_order": {"agree": 7, "disagree": 1, "too_close_to_tell": 2}}, "PBEsol against r²SCAN+rVV10": {"on_each_member's_sign": {"agree": 5, "disagree": 0}, "on_each_pair's_order": {"agree": 9, "disagree": 1}, "mean_difference": -0.358, "mean_absolute_difference_as_percent_of_the_mean_size": 12.8, "mean_absolute_difference_in_changes_between_members_as_percent_of_their_mean_size": 19.1}, "LDA against r²SCAN+rVV10": {"on_each_member's_sign": {"agree": 5, "disagree": 0}, "on_each_pair's_order": {"agree": 9, "disagree": 0, "too_close_to_tell": 1}, "mean_difference": -0.406, "mean_absolute_difference_as_percent_of_the_mean_size": 14.6, "mean_absolute_difference_in_changes_between_members_as_percent_of_their_mean_size": 10.7}, "HSE06 against r²SCAN+rVV10": {"on_each_member's_sign": {"agree": 5, "disagree": 0}, "on_each_pair's_order": {"agree": 10, "disagree": 0}, "mean_difference": 1.18, "mean_absolute_difference_as_percent_of_the_mean_size": 42.3, "mean_absolute_difference_in_changes_between_members_as_percent_of_their_mean_size": 12.9}, "dielectric-dependent hybrid against r²SCAN+rVV10": {"on_each_member's_sign": {"agree": 5, "disagree": 0}, "on_each_pair's_order": {"agree": 7, "disagree": 1, "too_close_to_tell": 2}, "mean_difference": 1.25, "mean_absolute_difference_as_percent_of_the_mean_size": 45.0, "mean_absolute_difference_in_changes_between_members_as_percent_of_their_mean_size": 97.8}}}]}